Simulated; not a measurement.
{"formula": "Cu3MgFe2O8", "space_group": "R-3m", "property": "phonon spectrum", "method": {"name": "harmonic phonons by finite displacements in r²SCAN+U", "program": "The DFT code for the forces and phonopy 4.13 for the interpolation, with our own scripts for the force constants and sums", "known_error": "In our tests on crystals that r²SCAN makes magnetic metals, the highest optical frequency at Γ, without any longitudinal shift, was typically 4% from the measured one and at worst 19% (12 crystals), but it gave a stable ferromagnet (hcp Co) a large imaginary mode in two programs."}, "notes": ["The force constants are from frozen waves at 4 distinct wavevectors, on a superlattice that is at least 11 Å across.", "The electrons are smeared by 0.15 eV, which weakens any anomaly that comes from the Fermi surface.", "The sums over the modes are given whether or not the crystal survives to each temperature, and leave out anharmonicity, thermal expansion, the electrons' part and the spins' part.", "The forces are those of its calculated ferrimagnetic order at 0 K.", "The k-points can move a metal's low modes far: in our tests a denser mesh raised one by half in one metal, and made a large imaginary one real in another.", "An instability that the Fermi surface causes between the calculated wavevectors could be missed, as could a weak one to a uniform strain.", "The Debye temperature is that of a Debye spectrum with the same mean frequency, and can lie far from the usual one, which rests on the sound waves.", "The dispersion's lines are in the reciprocal axes of the conventional cell, and run from Γ up to the wave that doubles the primitive cell. A point with * is interpolated, which is least sure for the lowest branches, and can make a real mode imaginary.", "Wavevectors q are in the reciprocal axes of the conventional cell.", "The remaining notes are on the crystal's structure and ground state.", "r²SCAN binds monovalent Cu in oxides too weakly against divalent Cu and the metal, by about 0.1 eV for each Cu atom in our test against measurement. So it makes Cu₂O unstable against CuO and Cu, though the real one is stable.", "r²SCAN+U can choose the wrong magnetic order, or give one to a crystal that really has none."], "caution": "Some of these results are doubtful; see the notes after them.", "structure": {"cell": {"a": 5.864, "c": 14.327}, "sites": [["Cu", "9d", 0.5, 0, 0.5], ["Mg", "3a", 0, 0, 0], ["Fe", "6c", 0, 0, 0.3794], ["O", "6c", 0, 0, 0.2479], ["O", "18h", 0.158, 0.842, 0.089]], "relaxed_in": "r²SCAN+U (U = 2.5 eV on Fe)", "starting_structure": "a calculated one, made by putting other elements into a structure from the Materials Project or the Crystallography Open Database and relaxing it with the learned potential PET-OMat"}, "values": {"has_imaginary_modes": false, "highest_frequency_cm-1": 662, "optical_frequencies_at_gamma_cm-1": [144, 144, 172, 173, 173, 183, 183, 192, 193, 219, 239, 239, 261, 261, 305, 305, 310, 361, 361, 381, 381, 389, 424, 428, 428, 436, 436, 451, 462, 488, 488, 529, 539, 539, 544, 569, 569, 661, 662], "frequencies_at_zone_boundary_cm-1": {"q = (1/2, 0, 1/2)": [91, 95, 100, 111, 162, 176, 192, 199, 209, 224, 226, 227, 241, 253, 277, 288, 294, 299, 308, 315, 329, 330, 359, 378, 383, 408, 413, 424, 427, 428, 454, 467, 472, 484, 511, 526, 551, 554, 583, 603, 637, 645], "q = (0, 0, 3/2)": [104, 104, 128, 128, 165, 170, 170, 182, 195, 195, 212, 212, 214, 238, 262, 301, 306, 306, 318, 318, 324, 371, 371, 376, 376, 402, 415, 415, 422, 422, 457, 467, 467, 480, 498, 544, 544, 553, 562, 562, 637, 654], "q = (0, 1/2, 1)": [132, 133, 135, 139, 170, 188, 193, 198, 200, 200, 219, 221, 223, 255, 268, 285, 287, 304, 322, 328, 345, 358, 363, 368, 404, 410, 420, 428, 429, 442, 446, 461, 470, 478, 512, 519, 545, 558, 591, 612, 622, 626]}, "dispersion_cm-1": {"(ζ, 0, 0)": {"ζ = 0": [0, 0, 0, 144, 144, 172, 173, 173, 183, 183, 192, 193, 219, 239, 239, 261, 261, 305, 305, 310, 361, 361, 381, 381, 389, 424, 428, 428, 436, 436, 451, 462, 488, 488, 529, 539, 539, 544, 569, 569, 661, 662], "ζ = 3/4*": [79, 111, 137, 149, 170, 175, 185, 185, 190, 191, 211, 217, 234, 249, 271, 275, 293, 295, 317, 325, 345, 357, 363, 369, 377, 408, 421, 422, 425, 438, 460, 466, 467, 475, 507, 533, 546, 559, 568, 585, 639, 647], "ζ = 3/2": [132, 133, 135, 139, 170, 188, 193, 198, 200, 200, 219, 221, 223, 255, 268, 285, 287, 304, 322, 328, 345, 358, 363, 368, 404, 410, 420, 428, 429, 442, 446, 461, 470, 478, 512, 519, 545, 558, 591, 612, 622, 626]}, "(ζ, ζ, 0)": {"ζ = 0": [0, 0, 0, 144, 144, 172, 173, 173, 183, 183, 192, 193, 219, 239, 239, 261, 261, 305, 305, 310, 361, 361, 381, 381, 389, 424, 428, 428, 436, 436, 451, 462, 488, 488, 529, 539, 539, 544, 569, 569, 661, 662], "ζ = 1/3*": [104, 129, 145, 147, 154, 166, 192, 198, 202, 206, 233, 244, 244, 250, 254, 282, 302, 302, 317, 322, 325, 353, 357, 373, 387, 410, 416, 427, 434, 438, 450, 464, 473, 475, 509, 523, 553, 554, 594, 619, 619, 631], "ζ = 1/2": [132, 133, 135, 139, 170, 188, 193, 198, 200, 200, 219, 221, 223, 255, 268, 285, 287, 304, 322, 328, 345, 358, 363, 368, 404, 410, 420, 428, 429, 442, 446, 461, 470, 478, 512, 519, 545, 558, 591, 612, 622, 626]}, "(0, 0, ζ)": {"ζ = 0": [0, 0, 0, 144, 144, 172, 173, 173, 183, 183, 192, 193, 219, 239, 239, 261, 261, 305, 305, 310, 361, 361, 381, 381, 389, 424, 428, 428, 436, 436, 451, 462, 488, 488, 529, 539, 539, 544, 569, 569, 661, 662], "ζ = 3/4*": [54, 54, 123, 155, 155, 168, 169, 169, 190, 198, 198, 213, 213, 221, 241, 278, 278, 302, 329, 329, 352, 352, 369, 375, 375, 414, 421, 421, 437, 437, 452, 469, 476, 476, 514, 542, 542, 550, 566, 566, 648, 659], "ζ = 3/2": [104, 104, 128, 128, 165, 170, 170, 182, 195, 195, 212, 212, 214, 238, 262, 301, 306, 306, 318, 318, 324, 371, 371, 376, 376, 402, 415, 415, 422, 422, 457, 467, 467, 480, 498, 544, 544, 553, 562, 562, 637, 654]}}, "density_of_states": {"bin_width_cm-1": 40, "percent_of_modes": [0, 1, 3, 6, 12, 9, 7, 8, 8, 6, 11, 9, 3, 7, 4, 4, 2]}, "mean_frequency_cm-1": 349, "mean_frequency_by_element_cm-1": {"Cu": 236, "Mg": 348, "Fe": 264, "O": 413}, "debye_temperature_of_the_mean_frequency_K": 670, "widest_gap_cm-1": 10, "branch_groups": [{"branches": 34, "range_cm-1": [0, 488], "kinetic_energy_percent": {"O": 50, "Cu": 26, "Fe": 15}}, {"branches": 8, "range_cm-1": [498, 662], "kinetic_energy_percent": {"O": 88}}], "zero_point_energy_meV_per_atom": 65.0, "vibrational_free_energy_meV_per_atom": {"50 K": 65, "100 K": 64, "200 K": 57, "298 K": 42, "600 K": -40, "1000 K": -204}, "vibrational_entropy_J_per_K_mol_atoms": {"50 K": 0.6, "100 K": 3.3, "200 K": 10.9, "298 K": 17.9, "600 K": 33.1, "1000 K": 45.3}, "isochoric_heat_capacity_J_per_K_mol_atoms": {"50 K": 1.8, "100 K": 6.8, "200 K": 15.2, "298 K": 19.4, "600 K": 23.3, "1000 K": 24.3}, "isochoric_specific_heat_at_298_K_J_per_g_K": 0.598, "mean_on_site_force_constant_N_per_m": {"Cu": 245, "Mg": 190, "Fe": 292, "O": 180}, "rms_displacement_along_one_axis_at_298_K_Å": {"Cu": 0.065, "Mg": 0.072, "Fe": 0.067, "O": 0.08}, "rms_displacement_along_one_axis_at_0_K_Å": {"Cu": 0.037, "Mg": 0.048, "Fe": 0.039, "O": 0.056}, "rms_displacement_by_axis_at_298_K_Å": {"Cu": {"c": 0.066, "perpendicular to c": 0.065}, "Mg": {"c": 0.066, "perpendicular to c": 0.075}, "Fe": {"c": 0.067, "perpendicular to c": 0.068}, "O": {"c": 0.076, "perpendicular to c": 0.082}}}, "ground_state": {"method": "r²SCAN+U", "program": "dft", "energy_above_hull_meV_per_atom": 21, "magnetic_order": "ferrimagnetic"}, "notes_on_the_results": {"notes": ["The zone's boundary is listed only where a wave doubles the cell. The softest mode there has 44% of its kinetic energy on Cu, 31% on O and 17% on Fe, and moves the atoms mostly perpendicular to c.", "It's calculated as a metal, without LO–TO splitting, so if the real crystal has a gap, the top of each band of modes may be too low.", "The remaining notes are on the crystal's structure and ground state.", "The crystal comes out as a metal with its U, which suits insulators: a U favours moments, and an order of charges or orbitals that would open a gap can be missed."]}, "run_times": {"this_property": ["r²SCAN+U single point, 48 runs (spin-polarised): from 36 s (14 atoms, 784 k-points) to 6.5 min (28 atoms, 392 k-points) on 16 vCPUs (Intel Xeon), summing to 2.8 h.", "phonopy, phonon spectrum and thermal properties from given force constants (14 atoms): 1 s on 4 vCPUs (AMD EPYC).", "phonopy, phonon density of states from given force constants (14 atoms): 1 s on 4 vCPUs (AMD EPYC).", "phonopy, phonon dispersion from given force constants (14 atoms): 1 s on 4 vCPUs (AMD EPYC).", "Together these used 45 vCPU-hours."]}}